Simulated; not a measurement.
{"formula": "La2WO6", "space_group": "P2_12_12_1", "property": "orbital make-up of the electronic states", "method": {"name": "r²SCAN, with Löwdin's projections of the states", "program": "our DFT code", "known_error": "In our tests on 61 crystals, our DFT code and VASP agreed within 0.05 eV on a centre and 1 point on a share nine times in ten, but another choice of orbitals often changes a share by 10 to 60% of itself, and typically moves a centre by 0.1 eV, or by 0.3 for an early metal's d and 0.7 for a metal's p."}, "notes": ["Our DFT code projects the states on free atoms' orbitals, made orthogonal by Löwdin's method, and our own script averages over energy, so counts and shares are approximate.", "A shell's centre is the mean energy of the middle 80% of its filled states, over all its element's atoms, and its marks are the means around their 10% and 90% points. Its count includes its share of the bonds, so a formally empty shell has one too.", "What a shell has below the lowest energy that is counted, as in the 2s bands of N, O and F, is left out, so its count can be short.", "Energies are from the valence-band top, and states are counted down to −12 eV. A shell may have gaps between its marks, so its centre is a mean and needn't be a level. Weight in a distant band can pull a mark far out, and the centre too.", "The shares of the highest filled and the lowest empty state are means over any states that are degenerate with them. Those within 0.3 eV can differ, since a flatter band nearby can outweigh that state.", "The rest of the states lies in shells that aren't named, such as most elements' outer s, or in no orbital, as between the atoms. Most metals' empty p shells aren't projected on, so their neighbours' counts and shares take in part of that weight.", "The d shell of La is wide enough to take in part of the neighbours' states, so its weight in the filled states can be too high.", "The f shell of La is empty in the free atom, so its count is mixed in from other states, and its weight in the filled states depends much on the projection.", "r²SCAN puts the empty f levels of La too low, so their share of the lowest empty states can be too high.", "These states are calculated without spin–orbit coupling, which would split W 5d.", "The remaining notes are on the crystal's structure and ground state.", "In a wide-gap oxide of Ti, V, Nb, Ta, Mo or W, the gap in r²SCAN is typically 0 to 15% below the measured edge of absorption, by our tests."], "caution": "The crystal's structure or ground state is in some doubt; see the notes after the results.", "values": {"filled_shells": {"La 5d": {"electrons_per_atom": 1.1, "centre_eV": -2.44, "lower_mark_eV": -4.5, "upper_mark_eV": -0.7}, "La 4f": {"electrons_per_atom": 0.2, "centre_eV": -1.38, "lower_mark_eV": -3.6, "upper_mark_eV": -0.3}, "W 5d": {"electrons_per_atom": 3.0, "centre_eV": -4.06, "lower_mark_eV": -4.8, "upper_mark_eV": -2.8}, "O 2p": {"electrons_per_atom": 4.8, "centre_eV": -1.95, "lower_mark_eV": -4.3, "upper_mark_eV": -0.4}}, "shares_within_0.3_eV_of_the_valence_band_top_percent": {"O 2p": 92, "La 5d": 2, "La 4f": 2, "the rest": 3}, "shares_within_0.3_eV_of_the_conduction_band_bottom_percent": {"W 5d": 59, "O 2p": 23, "La 5d": 9, "La 4f": 5, "the rest": 4}, "shares_of_the_highest_filled_state_percent": {"O 2p": 93, "La 4f": 2, "La 5d": 2, "the rest": 3}, "shares_of_the_lowest_empty_state_percent": {"W 5d": 58, "O 2p": 21, "La 5d": 11, "La 4f": 5, "the rest": 5}}, "structure": {"cell": {"a": 7.517, "b": 10.39, "c": 12.809}, "sites": [["La", "4a", 0.02, 0.2229, 0.4131], ["La", "4a", 0.0676, 0.0844, 0.9154], ["La", "4a", 0.2367, 0.0476, 0.1739], ["La", "4a", 0.2387, 0.5544, 0.3657], ["W", "4a", 0.0353, 0.3778, 0.1308], ["W", "4a", 0.051, 0.7287, 0.819], ["O", "4a", 0.0011, 0.2928, 0.8162], ["O", "4a", 0.0227, 0.5576, 0.7701], ["O", "4a", 0.0256, 0.2033, 0.081], ["O", "4a", 0.0286, 0.9433, 0.0704], ["O", "4a", 0.0496, 0.5451, 0.2069], ["O", "4a", 0.0986, 0.9474, 0.4814], ["O", "4a", 0.1514, 0.2485, 0.6107], ["O", "4a", 0.1746, 0.6571, 0.9351], ["O", "4a", 0.1747, 0.3042, 0.2485], ["O", "4a", 0.1768, 0.8821, 0.8505], ["O", "4a", 0.1788, 0.8518, 0.2943], ["O", "4a", 0.2509, 0.5897, 0.5556]], "relaxed_in": "r²SCAN", "starting_structure": "a calculated one from the Materials Project"}, "ground_state": {"method": "r²SCAN", "program": "our DFT code", "energy_above_hull_meV_per_atom": 7, "magnetic_order": "none"}, "notes_on_the_results": {"notes": ["The remaining notes are on the crystal's structure and ground state.", "The crystal lies 7 meV per atom above another structure of this formula, one from the Materials Project in space group P2_12_12_1 too but with its atoms arranged differently."]}, "run_times": {"this_property": ["Our DFT code, r²SCAN single point with density of states (72 atoms, 36 k-points, 240-point k-mesh for the density of states): 15 min on 16 vCPUs (AMD EPYC)."]}}